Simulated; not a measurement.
{"formula": "V3Ni2N", "space_group": "P4_132", "property": "relaxed structure and formation energy", "method": {"name": "r²SCAN", "program": "dft", "known_error": "On magnetic metals in our tests, it missed measured formation enthalpies by 0.08 eV per atom and volumes by 2% on average. Its competing phases and elements may have used any of our builds. Put on one zero, their energies agreed within 0.13 meV per atom in nine of ten, but about one magnetic run in fifty ended in another state."}, "notes": ["A learned potential took the relaxation's first steps, and DFT finished it. No distortion of lower symmetry was looked for, except any that an order of spins or orbitals brings, so the crystal may be unstable against one.", "The hull is built from a list of measured and predicted phases of these elements, in the same method. Most of those were relaxed by a learned potential and then loosely by DFT, which in a few left the potential's cell as it was.", "In our tests the cohesive energies of 22 transition metals missed by 0.4 eV per atom on average, and a compound carries its elements' errors in proportion.", "The states at the Fermi level are averaged over about 0.1 eV.", "The formation energy is relative to bcc V, ferromagnetic fcc Ni and N₂ molecules.", "Our list of phases has no other structure of this formula, so none was compared."], "caution": "Some of these results are doubtful; see the notes after them.", "values": {"formation_energy_eV_per_atom": -0.612, "energy_above_hull_meV_per_atom": 53, "cohesive_energy_eV_per_atom": 5.3, "band_gap_eV": 0.0, "states_at_fermi_level_per_eV_per_atom": 0.94, "unenhanced_sommerfeld_coefficient_mJ_per_K2_per_mol_of_atoms": 2.22, "density_g_per_cm3": 7.34, "volume_Å3_per_atom": 10.71, "magnetic_order": "antiferromagnetic", "kind_of_order_is_decided_in_this_method": false, "net_moment_μB_per_formula_unit": 0.0, "dimensions_of_bonding": 3, "is_polar": false, "nearest_neighbours_Å": {"V–N": 1.99, "Ni–Ni": 2.36}, "neighbours": {"V": "2 N at 1.99 Å (157° apart), 6 Ni (2 at 2.62, 2 at 2.63 and 2 at 2.71 Å) and 6 V (2 at 2.65 and 4 at 2.68 Å)", "Ni": "3 Ni at 2.36 Å and 9 V (3 at 2.62, 3 at 2.63 and 3 at 2.71 Å)", "N": "6 V at 1.99 Å"}, "lowest_mixture_of_other_formulas": [{"formula": "V2N", "space_group": "P-31m", "share_of_atoms": 0.375, "formation_energy_eV_per_atom": -1.094, "structure_is_from": "the Materials Project"}, {"formula": "VNi3", "space_group": "I4/mmm", "share_of_atoms": 0.333, "formation_energy_eV_per_atom": -0.223, "structure_is_from": "the Materials Project"}, {"formula": "V4Ni2N", "space_group": "Fd-3m", "share_of_atoms": 0.292, "formation_energy_eV_per_atom": -0.617, "structure_is_from": "the Materials Project"}], "energy_above_that_mixture_meV_per_atom": 53}, "structure": {"cell": {"a": 6.358}, "sites": [["V", "12d", 0.125, 0.2051, 0.4551], ["Ni", "8c", 0.0694, 0.0694, 0.0694], ["N", "4a", 0.375, 0.375, 0.375]], "relaxed_in": "r²SCAN", "before_relaxation": {"source": "a calculated one from the Alexandria database", "space_group": "P4_132", "cell": {"a": 6.409}, "sites": [["V", "12d", 0.125, 0.2055, 0.4555], ["Ni", "8c", 0.0687, 0.0687, 0.0687], ["N", "4a", 0.375, 0.375, 0.375]]}}, "notes_on_the_results": {"notes": ["The magnetic order is undecided, since the lowest states are too close to rank with confidence. DFT often gives a metal weak moments that the real one lacks, so this one's may not be real."]}, "run_times": {"relaxation_and_ground_state": ["The learned potential PET-OMat, first guess at the structure, which DFT may not use (24 atoms): 10 s on 4 vCPUs (Intel Xeon).", "r²SCAN single point, 3 runs (24 atoms): from 19 s (128 k-points, light settings) to 92 s (128 k-points, spin-polarised, light settings) on 4 vCPUs (Intel Xeon), summing to 3.1 min.", "r²SCAN single point, 29 runs: from 25 s (24 atoms, 500 k-points) to 7.4 min (48 atoms, 64 k-points, spin-polarised, light settings) on 16 vCPUs, summing to 49 min.", "r²SCAN relaxation (24 atoms, 256 k-points, 6 steps): 23 s on 16 vCPUs (Intel Xeon).", "r²SCAN single point with band energies (24 atoms, 500 k-points, bands at 134 k-points, spin-polarised): 4.4 min on 16 vCPUs (Intel Xeon).", "Together these used 14 vCPU-hours."]}}